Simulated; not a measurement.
{"film": "amorphous InGaZnO₄ (cooled at 270 K/ps)", "defect": "an added H₂ molecule", "series": "H₂ molecules in amorphous InGaZnO₄ (cooled at 270 K/ps), from site to site", "method": "Plane-wave PAW DFT in our DFT code, at the one k-point (¼, ¼, ¼) and at the film's own fixed lattice. r²SCAN found the structures, with the middle of a smooth cutoff at 330 eV in the searches and then at 540 eV. HSE06, DD-PBE0 and HISS are single points at those structures, at 510 eV. DD-PBE0 has 1/ε∞ = 0.279 of exact exchange, by the film's calculated ε∞, and HISS is a double range-separated hybrid. An even number of electrons was relaxed without spin, and then tested for a lower magnetic state in r²SCAN, but in the hybrids only at saddles with a narrow gap. \"HSE06, relaxed\" is no single point, but has each structure converged again in HSE06. At each charge DFT relaxed starting structures about the site, and for a full shell that stayed there a learned potential proposed more. The lowest form at the site was taken, which needn't be the lowest in the cell. Where hops were searched, it then settled, step by step, into any lower minimum that it reaches with its electrons kept, either over less than 0.2 eV or, if that minimum is no hop away, by a way no higher than its lowest hop. Values are for the settled form unless they say otherwise. Only intact H₂ was searched, and a split pair may lie lower. Its turning is treated as a harmonic vibration, which is crude in a wide void. A formation energy has the Fermi level at the conduction edge, counts O from ½O₂ and H from ½H₂ at rest, and has Kumagai and Oba's correction for a charge's images. A level (q/q′) is the Fermi level at which those charges tie. Levels are counted from the same method's conduction edge in the perfect cell, with its atoms at rest, so a negative one is in the gap and a positive one in the band. That edge is at Γ, from a 2×2×2 mesh. Electrons that spread over more than a quarter of the atoms are the band's, and give no value. Atoms' shares and charges, lengths and harmonic wavenumbers are r²SCAN's. A free energy adds the ideal gas and three modes for each atom that comes or goes, and no other change in the film's vibrations or edges. To see whether the glass itself had relaxed, each full shell's form was undone, with any missing O put back in the best of up to 25 holes. A form one hop away wasn't, and may include such a gain. It's the end of one of the lowest few hops, and others may end lower. In, Ga and Zn count as bonded to O within 2.65, 2.35 and 2.5 Å, and to H within 2.45, 2.2 and 2.25. A bond to O is broken or made if it passes that by 0.15 Å on both sides. Coordinates are in Å from the O, the vacant site, the H or the middle of two H.", "film's_making": "The film is modelled by 8 cubic, periodic and stoichiometric cells of 168 atoms, with no surface and no hydrogen of their own. A learned potential cooled each from a melt, at 270 K/ps from 1,900 to 700 K, at no pressure. r²SCAN relaxed the cells to zero pressure, though a cube keeps a shear stress of about 1 GPa, and aged them: it put a vacancy (neutral, and +2) or a proton at each O, or a hydride beside each metal atom, relaxed, undid that and relaxed again, and kept any form that was over 0.04 eV lower with no O–O or metal–metal bond. A wider search can still find lower ones. A sputtered or ALD film isn't made so, and its structure may differ.", "known_errors": "At 34 sites r²SCAN's search was repeated with twice the effort and another seed. Of their 60 forms, 49 kept their energy within 0.05 eV. Seven came out lower, by up to 0.4 eV (about 30% of r²SCAN's gap), and four higher, by up to 0.75. Forms in five compositions were relaxed again in cells eight times as large, in r²SCAN at the lower cutoff and with no new search. Some bare vacancies then gave their electrons to the band, and fell by 0.4 to 1.5 eV (30% of r²SCAN's gap or more), so the small cell can hold forms that a film wouldn't. They were all three neutral ones whose filled level lay within 0.3 eV of the conduction edge, three of 13 from there to 0.7, and seven of nine at +1 within 0.6, but none of 13 deeper forms. With electrons kept at the defect, 39 levels moved by 0.05 eV (root mean square; 4% of that gap), and 81 formation energies by 0.06, but 20 others, in which more than five atoms move over 0.5 Å, by 0.18 (15%). At the same structures, 16 r²SCAN levels differed in VASP by 0.04 eV, and 40 formation energies by 0.07 (root mean squares; 3 and 5% of the gap). From each method's conduction edge, 29 levels lay on average 0.57 eV higher in r²SCAN than in the RPA with G₀W₀'s edge, and 0.40 higher in HSE06 (19 and 14% of G₀W₀'s gap). DD-PBE0's and HISS's differed from the RPA's by 2 and 5% of it (root mean squares), though their gaps are 17% wider.", "lab_check": "We found no measured energy of H₂ in such a film, so that is unchecked. In crystalline ZnO, r²SCAN's harmonic H–H stretch was 1.4% under the one that measured lines imply.", "cell": {"atoms": "In24 Ga24 Zn24 O96", "side_Å": 13.06, "film's_density_g/cm³": 5.75}, "site": "cell 1, site 74, an O that was chosen beside its cell's widest void", "cell's_gap_eV": {"r²SCAN": 1.52, "HSE06": 2.63, "DD-PBE0": 3.61, "HISS": 3.57, "HSE06, relaxed": 2.67}, "charges": [{"charge": "0", "starting_structures": "33", "hydrogen_is": "H₂", "hydrogen": [{"nearest_O_Å": 2.35, "other_H_Å": 0.749, "Bader_charge_e": 0.03}, {"nearest_O_Å": 2.472, "other_H_Å": 0.749, "Bader_charge_e": -0.04}], "from_the_chosen_site_Å": 2.66, "film's_change": {"furthest_move": "O by 1.92 Å", "move_over_0.5_Å": "5 O, 2 In, 1 Zn and 1 Ga", "bonds_broken": "2 In–O, 1 Ga–O and 2 Zn–O", "bonds_made": "3 In–O and 3 Zn–O"}, "atoms_within_3.5_Å_xyz": "H -0.22 0.20 0.23; H 0.22 -0.20 -0.23; O -2.21 0.55 1.43; O 0.65 -2.47 -1.11; O 1.12 1.32 -2.37; Zn 2.39 1.46 -0.99; In -1.07 0.89 -2.71; Zn -1.42 -2.57 -0.96; O -1.19 -1.31 -2.56; O 2.85 0.97 0.81; Ga 2.33 -0.22 2.12; O 0.88 0.53 3.00; O -2.20 1.97 -1.20; O -2.10 -2.59 0.80; Ga 1.97 -2.81 0.09; O 2.33 -1.95 1.66; Ga -3.27 1.24 0.09", "H's_wavenumbers_cm⁻¹": [4278, 518, 435, 310, 271, 237], "formation_energy_eV": {"r²SCAN": -0.04, "HSE06": 0.21, "DD-PBE0": 0.21, "HISS": 0.19, "HSE06, relaxed": 0.21}, "to_add_for_a_free_energy_eV": {"for its H, against 0.05 bar of H₂": {"100 °C": 0.56}}}], "note_on_the_runs": "A run of rough relaxations has up to four, with the time of all and the steps of the longest.", "run_times": ["rough r²SCAN relaxations of a search, in our DFT code, 12 runs (168 to 170 atoms): 43 to 483 s each on 8 vCPUs (AMD EPYC).", "relaxations with a learned potential, and not DFT (170 atoms): 4 s on one shared H100.", "r²SCAN relaxation and single point, in our DFT code, 2 runs (168 to 170 atoms): 175 to 231 s each on 8 vCPUs (AMD EPYC).", "single points in HSE06, DD-PBE0, HISS, with the search for lower states, in our DFT code, 2 runs (168 to 170 atoms): 38 to 52 s each on one H200.", "HSE06 relaxation and single point, in our DFT code, 2 runs (168 to 170 atoms): 22 to 26 s each on one H200.", "r²SCAN force constants by finite differences, in our DFT code (170 atoms): 393 s on 8 vCPUs (AMD EPYC).", "the molecule H₂ in each method, in our DFT code (2 atoms): 52 s on one H200.", "r²SCAN relaxation and single point, in our DFT code (168 atoms): 14 s on one H100.", "single points in r²SCAN, HSE06, DD-PBE0, HISS, with the search for lower states, in our DFT code (168 atoms): 129 s on one H100.", "single points in HSE06, with the search for lower states, in our DFT code (168 atoms): 36 s on one H200."]}